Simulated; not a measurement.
{"formula": "Ta3W", "space_group": "Cmmm", "property": "surface energy and work function", "of": {"face": "(1 1 0)", "termination": "half a plane of TaW, with 2 Ta at 1.33 Å beneath it as cut"}, "method": {"name": "r²SCAN on a slab", "program": "dft", "known_error": "In our r²SCAN tests, work functions were 0.2 eV too low on average and up to 0.7 (37 faces of 16 crystals), and five elements' mean surface energies within 21% of measurement; compounds' are untested."}, "notes": ["The surface stress is rough: in our test on one face of a metal, it went from 0.8 to 1.9 N/m with the mesh and the thickness.", "The cut leaves half of one plane on each side, and a face that ends in a whole plane can have very different values.", "The slab is bare and stoichiometric. A learned potential (PET-OMat) chose its cut and starting positions, from which r²SCAN relaxed it. A reconstruction may have been missed, and no other thickness was tried.", "The values leave out spin–orbit coupling."], "caution": "The crystal's structure or ground state is in some doubt; see the notes after the results.", "structure": {"cell": {"a": 3.248, "b": 4.663, "c": 9.199}, "sites": [["Ta", "2a", 0, 0, 0], ["Ta", "4l", 0, 0.5, 0.2578], ["W", "2d", 0, 0, 0.5]], "relaxed_in": "r²SCAN", "starting_structure": "a calculated one from the Alexandria database", "slab": {"atoms": 48, "thickness_A": 16.0, "surface_cell": {"a": 2.84, "b": 18.4, "gamma": 90.0}}}, "values": {"surface_energy_J_per_m2": 3.12, "work_function_eV": 4.17, "tensile_surface_stress_averaged_over_directions_N_per_m": 3.2, "outer_atoms_move_out_from_slab_middle_A": {"Ta": -0.19, "W": -0.35}}, "ground_state": {"method": "r²SCAN", "program": "dft", "energy_above_hull_meV_per_atom": 39, "magnetic_order": "none"}, "notes_on_the_results": {"notes": ["The cut breaks 38.3 Ta–Ta (2.84 to 3.33 Å), 15.3 Ta–W (2.76 to 3.22 Å) and 7.7 W–W (2.84 to 3.25 Å) bonds per nm², for the two new faces together.", "Another cut of this face gives 3.15 J/m², as the mean of its two sides.", "The remaining notes are on the crystal's structure and ground state.", "The crystal lies 39 meV per atom above another structure of this formula, one from Alexandria in space group Immm."]}, "run_times": {"this_property": ["The learned potential PET-OMat, first guess at the structure, which DFT may not use (4 atoms): 9 s on 4 vCPUs (AMD EPYC).", "The learned potential PET-OMat, screening and relaxations of candidate slabs, 3 runs (at most 112 atoms): from 29 s (1 face) to 55 s (13 faces) on 16 vCPUs, summing to 1.9 min.", "r²SCAN relaxation in a fixed cell, 5 runs (cell with vacuum): from 13 s (8 atoms, 169 k-points, 6 steps) to 2.1 min (48 atoms, 26 k-points, 6 steps) on 16 vCPUs, summing to 5.5 min.", "r²SCAN single point, 4 runs: from 29 s (4 atoms, 3,200 k-points) to 71 s (4 atoms, 3,120 k-points) on 4 vCPUs (AMD EPYC), summing to 3.2 min.", "r²SCAN single point, 6 runs: from 15 s (8 atoms, 1,500 k-points) to 1.7 min (48 atoms, 60 k-points, cell with vacuum) on 16 vCPUs (AMD EPYC), summing to 6.0 min.", "Together these used 3.8 vCPU-hours.", "These runs were for 5 cuts of its faces together."]}}